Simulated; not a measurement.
{"formula": "Ag3Sc3ZrS8", "space_group": "R-3m", "property": "spin–orbit splittings at the band edges", "method": {"name": "r²SCAN with spin–orbit coupling", "program": "dft", "known_error": "In our tests on 11 semiconductors with no atom heavier than tellurium, r²SCAN's split-off energies were typically 5% under the measured ones (in Carrier and Wei, arXiv:cond-mat/0403409), while its gaps are usually too narrow, and its spin splittings have had only one test against measurement (Sakano et al., arXiv:1205.3005)."}, "notes": ["The bands, and so the gap, were made self-consistent with spin–orbit coupling, with no atom moved.", "The crystal has an inversion, which with time reversal keeps every level twofold, so no band's spins are split.", "Coordinates of k are in the reciprocal axes of the conventional cell.", "The remaining notes are on the crystal's structure and ground state.", "r²SCAN puts Cu's and Ag's filled d levels too high, so such a compound's gap is typically 0.6 to 1.1 eV too narrow, and can close."], "structure": {"cell": {"a": 7.498, "c": 19.042}, "sites": [["Ag", "9d", 0.5, 0, 0.5], ["Sc", "9e", 0.5, 0, 0], ["Zr", "3a", 0, 0, 0], ["S", "6c", 0, 0, 0.2582], ["S", "18h", 0.1661, 0.8339, 0.0746]], "relaxed_in": "r²SCAN", "starting_structure": "a calculated one from the Alexandria database"}, "values": {"r²SCAN_gap_without_the_coupling_eV": 1.49, "r²SCAN_gap_with_the_coupling_eV": 1.47, "valence_top_at": "zone-boundary point k = (0, 0, 1.5)", "conduction_bottom_at": "Γ", "valence_spin_splitting_meV": 0, "valence_spin_splitting_coefficient_α_eV_Å": 0, "conduction_spin_splitting_meV": 0, "conduction_spin_splitting_coefficient_α_eV_Å": 0}, "ground_state": {"method": "r²SCAN", "program": "dft", "energy_above_hull_meV_per_atom": 42, "magnetic_order": "none"}, "notes_on_the_results": {"notes": ["Without the coupling, the conduction edge at Γ has three levels within 133 meV. With it, the second pair of levels there lies 12 meV higher than the first, and the third 141 meV higher. The closest fit to one threefold level has a split-off energy of 19 meV. That doesn't count as a value, since unrelated levels can fit so small an energy by chance.", "Without the coupling, the valence edge isn't a threefold level that lies clear of the other bands, so it gets no split-off energy."]}, "run_times": {"this_property": ["r²SCAN+SOC single point with band energies (15 atoms, 3×3×3 k-mesh, with a search for the band edges over many further k-points): 10 s on 16 vCPUs (AMD EPYC)."]}}